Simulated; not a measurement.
{"formula": "NbNi4As2", "space_group": "P4_2/mnm", "property": "plasma frequency and Fermi velocity", "method": {"name": "r²SCAN", "program": "The DFT code and BoltzTraP2 26.3.1", "known_error": "In our tests on 28 metals, its plasma frequencies missed the measured ones by 13% in the median and were mostly too high, most of all in the magnets Fe and FeSn, at 1.7 and 2.6 times the measured."}, "notes": ["BoltzTraP2 interpolated the bands from 294 irreducible k-points. The sums over the Fermi surface are at 300 K, without spin–orbit coupling. The plasma frequency is Drude's, unscreened. All electrons are taken to have one mean free path λ, which isn't calculated. Correlations that make electrons heavier are left out."], "values": {"plasma_frequency_eV": 2.54, "rms_fermi_velocity_1e5_m_per_s": 2.03, "resistivity_times_mean_free_path_1e-16_ohm_m2": 17.1, "lowest_plasma_frequency_eV": 2.37, "highest_plasma_frequency_eV": 2.85, "resistivity_times_mean_free_path_along_best_axis_1e-16_ohm_m2": 13.4, "resistivity_times_mean_free_path_along_worst_axis_1e-16_ohm_m2": 19.9}, "structure": {"cell": {"a": 6.95, "c": 3.678}, "sites": [["Nb", "2a", 0, 0, 0], ["Ni", "8i", 0.1598, 0.5879, 0], ["As", "4f", 0.2826, 0.2826, 0]], "relaxed_in": "r²SCAN", "starting_structure": "a calculated one, made by putting other elements into a structure from the Materials Project or the Crystallography Open Database and relaxing it with the learned potential PET-OMat"}, "ground_state": {"method": "r²SCAN", "program": "dft", "energy_above_hull_meV_per_atom": 24, "magnetic_order": "none"}, "notes_on_the_results": {"notes": ["The plasma frequency is 2.37 eV in the ab plane and 2.85 along c, with a root mean square of 2.54. On their own k-mesh, these sums have 0.77 states per eV and atom at the Fermi level.", "The resistivity times λ is 19.9 × 10⁻¹⁶ Ω m² in the ab plane and 13.4 along c, with a harmonic mean of 17.1."]}, "run_times": {"this_property": ["r²SCAN single point with band energies (14 atoms, 252 k-points, bands at 54 k-points): 16 s on 4 vCPUs (AMD EPYC).", "r²SCAN single point with band energies, 4 runs (14 atoms, 252 k-points): from 12 s (bands at 125 k-points) to 34 s (bands at 320 k-points) on 16 vCPUs, summing to 92 s.", "BoltzTraP2, band interpolation and Boltzmann transport, 3 runs (14 atoms, 9 bands): from 3 s (54 irreducible k-points) to 4 s (294 irreducible k-points) on 4 vCPUs (Intel Xeon), summing to 10 s.", "Together these used 26 vCPU-minutes."]}}